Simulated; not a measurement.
{"formula": "BaIr4S8", "space_group": "C2/m", "property": "band gap under pressure", "method": {"name": "r²SCAN, from cells of slightly less and more volume with the shape and atoms relaxed, at 0 K", "program": "dft", "known_error": "In our tests of r²SCAN on nine mostly stiff crystals without moments, the gap's dE/d ln V was on average 1.0 eV from the measured one and its dE/dP 7 meV per GPa, though a soft crystal's error per GPa can be many times that."}, "notes": ["The slopes leave out spin–orbit coupling, which can change them.", "The remaining notes are on the crystal's structure and ground state.", "The gap in r²SCAN is typically 20 to 30% too narrow, by our tests."], "values": {"gap_slope_with_pressure_meV_per_GPa": 32.0, "gap_slope_with_log_volume_eV": -3.75, "least_direct_gap_slope_with_log_volume_eV": -2.97, "hydrostatic_bulk_modulus_GPa": 117}, "structure": {"cell": {"a": 15.326, "b": 3.638, "c": 11.002, "beta": 128.4}, "sites": [["Ba", "2a", 0, 0, 0], ["Ir", "4i", 0.1324, 0, 0.4658], ["Ir", "4i", 0.3357, 0, 0.1819], ["S", "4i", 0.0477, 0, 0.761], ["S", "4i", 0.2954, 0, 0.9309], ["S", "4i", 0.3341, 0, 0.6493], ["S", "4i", 0.3949, 0, 0.4291]], "relaxed_in": "r²SCAN", "starting_structure": "a calculated one from the Alexandria database"}, "ground_state": {"method": "r²SCAN", "program": "dft", "energy_above_hull_meV_per_atom": 0, "band_gap_eV": 1.13, "band_gap_with_spin_orbit_eV": 1.06, "magnetic_order": "none"}, "notes_on_the_results": {"notes": ["With 2% less and more volume (steps of 0.02 in ln V), and the shape and atoms relaxed, the pressure changes by +2.45 and −2.24 GPa, which is a bulk modulus of 117 GPa. Each 1% of volume changes a by 0.42%, b by 0.25% and c by 0.39%, and the angles too.", "The r²SCAN gap changes by +72 meV when squeezed and by −78 meV when stretched, so dE/d ln V is −3.75 eV and dE/dP is 32.0 meV per GPa.", "The least direct gap changes by +56 meV when squeezed and by −63 meV when stretched, so its dE/d ln V is −2.97 eV and its dE/dP is 25.4 meV per GPa."]}, "run_times": {"this_property": ["r²SCAN relaxation in a fixed cell, 7 runs (13 atoms, 180 k-points): from 13 s (3 steps) to 23 s (6 steps) on 16 vCPUs (AMD EPYC), summing to 2.2 min.", "r²SCAN single point with band energies, 3 runs (13 atoms, 48 k-points, bands at 61 k-points): 8 to 9 s each on 16 vCPUs (AMD EPYC), summing to 25 s.", "Together these used 41 vCPU-minutes."]}}